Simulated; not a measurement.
{"formula": "Fe3O2F4", "space_group": "C2", "property": "a calculation that gave no result", "of": {"calculation": "magnetocrystalline anisotropy", "settings": {"functional": "r2SCAN", "self-consistent": false}}, "method": {"name": "magnetocrystalline anisotropy, for the crystal as relaxed in r²SCAN+U (U = 2.5 eV on Fe)", "program": "dft"}, "notes": ["The remaining notes are on the crystal's structure and ground state.", "In our tests on five chlorides and bromides, the gap in r²SCAN with a U was up to 1.5 eV too narrow. We have tested no fluoride, whose gap may be several eV too narrow.", "r²SCAN+U can choose the wrong magnetic order, or give one to a crystal that really has none."], "structure": {"cell": {"a": 9.219, "b": 6.452, "c": 7.547, "beta": 114.46}, "sites": [["Fe", "2a", 0, 0, 0], ["Fe", "2b", 0, 0.0087, 0.5], ["Fe", "4c", 0.1554, 0.5023, 0.1595], ["Fe", "4c", 0.168, 0.4661, 0.6676], ["O", "2a", 0, 0.2938, 0], ["O", "2a", 0, 0.7016, 0], ["O", "4c", 0.1706, 0.172, 0.6661], ["F", "4c", 0.0686, 0.487, 0.3612], ["F", "4c", 0.0893, 0.9858, 0.2956], ["F", "4c", 0.1655, 0.7796, 0.6622], ["F", "4c", 0.2271, 0.9913, 0.0222]], "relaxed_in": "r²SCAN+U (U = 2.5 eV on Fe)", "starting_structure": "a calculated one from the Materials Project"}, "ground_state": {"method": "r²SCAN+U", "program": "dft", "energy_above_hull_meV_per_atom": 36, "magnetic_order": "ferrimagnetic"}, "notes_on_the_results": {"notes": ["The anisotropy is not settled, since the spins' response to spin–orbit coupling comes out unstable. An unstable response may be the method's fault, or the calculated collinear order may be no minimum."]}, "run_times": {"this_calculation": ["r²SCAN single point with force-theorem magnetic anisotropy, stopped by an error, 3 runs (18 atoms, 75 k-points, spin-polarised): 40 s to 3.3 min each on 16 vCPUs, summing to 4.9 min."]}}